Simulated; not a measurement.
{"material": "amorphous SiO₂/largely crystalline HfO₂ with an oxide layer of 50% Ce and 50% Ga", "family": "dipole layers between amorphous silica and largely crystalline hafnia", "design": {"dopant": "Ce", "codopant": "Ga", "share": 50}, "added_cations_1e14_per_cm2": {"Ce": 3.63, "Ga": 3.63}, "method": "Learned potentials made this structure. NEP89 quenched the two films, and PET-MAD relaxed them, and then, with every mass set to 25 u, melted the middle of the stack at 5000 K, held it at 3200 K for 4.5 ps, cooled it to 1400 K in 9 ps and then to 100 K, and relaxed it. r²SCAN at 500 eV (PAW, Γ point, dipole correction) then relaxed it for up to 12 steps, towards 0.12 eV/Å. Atoms tagged 0 stayed where the potentials put them, and those tagged 2 moved as one body. The undoped stacks' and crystalline oxides' values were calculated beforehand in the DFT code, with the same PAW files. A threshold shift is the vacuum step of a blank, which is the same stack with a layer of HfO₂, less this stack's.", "check_against_measurements": "This method missed its check: for six elements, differences between mean shifts were 0.32 V off, where 0.25 was allowed and predicting no change gives 0.44. That supports a large change's direction, and not its size. The other quantities are unchecked. No measured shift was compared for Ce. No measured shift was compared for Ga.", "limits": "There is no silicon channel, gate metal or fixed charge, and the layer was put at the interface by hand. The potentials have no explicit long-range electrostatics. PET-MAD's energies favour large dipoles more than r²SCAN's do, so it probably exaggerates differences between layers. The slab's free faces can set its gap. The melt's height is fixed by an assumed volume for each oxide, which the added thickness mostly repeats.", "note": "This is one small glass. Its step scatters from glass to glass by 0.6 to 1.2 V, depending on the layer, so only the mean of many is a prediction. A state's shares are as the DFT code divides it among the atoms, and another division would give other shares.", "zero_of_the_shifts": "The blank only adds HfO₂ to HfO₂, which should shift nothing, yet its vacuum step lies 0.26 ± 0.05 V from that of the stack with no layer, for an unknown cause. So the zero of these shifts is unsure by about that much, and those from the blank were mostly more negative than the measured ones. This layer's mean shift is negative from the blank and positive from the stack with no layer, so the calculation doesn't show which way it moves a threshold.", "threshold_shift_of_all_cells_V": {"mean": -0.253, "standard_error": 0.059, "cells": 126, "mean_from_the_stack_with_no_layer": 0.024}, "r2SCAN": {"vacuum_step_hafnia_less_silica_eV": -0.668, "slab_gap_eV": 0.775, "highest_filled_state_shares": {"O": 0.95, "Si": 0.0, "Hf": 0.05, "Ce": 0.0, "Ga": 0.01}, "lowest_empty_state_shares": {"O": 0.04, "Si": 0.0, "Hf": 0.0, "Ce": 0.95, "Ga": 0.0}, "threshold_shift_V": -1.034, "largest_force_left_eV_per_angstrom": 0.086, "dopants": {"Ce": {"effective_coordination_number": 4.47, "oxygen_bond_angstrom": 2.208, "share_of_its_oxygens_on_Si": 0.38, "share_of_its_oxygens_on_Hf": 0.62}, "Ga": {"effective_coordination_number": 4.17, "oxygen_bond_angstrom": 1.896, "share_of_its_oxygens_on_Si": 0.19, "share_of_its_oxygens_on_Hf": 0.69}}, "Si_O_Si_bridges": 42, "oxygens_on_one_Si": 12, "O_O_bonds": 0}, "structure_from_the_learned_potentials": {"cell_angstrom": [10.5, 10.5, 29.0], "elements": "O O O O O Si Si Si Si O Si Si O O O O O O O O Si Si O O Si Si O O O O Si O O Si Si O O Si O O Si Si Si Si O Si O O O O O O Si Si O O O Si O O O O O Si O O O O O Si O O Hf O Hf Hf Hf Hf O O O O O O O O O O O Hf O O O O O O O O O O O O O O Hf Hf Hf O O O O O Hf Hf Hf O O O O O Hf Hf Hf Hf Hf Hf O Hf O Hf Hf O O O O O Hf Hf O O Hf O O O O Ce O Ce O O O Ga Ga Ga O O O O Ce Ga O O O Ce O O", "tags": "0110100111100100111001010110001111000011111110111000011100000000001110012211112111212112212221211212122112122121212112121221222211221111212221121111111111111111111111", "positions_angstrom": [[1.5, 6.109, 8.596], [9.549, 1.29, 12.183], [5.169, 1.912, 13.257], [9.453, 1.032, 5.269], [8.732, 8.569, 14.832], [4.208, 8.184, 6.274], [9.647, 2.476, 6.064], [3.206, 6.594, 15.347], [1.042, 7.044, 11.829], [3.541, 9.216, 10.134], [8.142, 4.693, 9.481], [3.072, 6.487, 8.463], [7.533, 4.379, 7.965], [0.379, 3.971, 13.921], [8.498, 3.562, 5.65], [2.8, 2.696, 7.588], [2.076, 1.388, 9.791], [1.237, 2.885, 11.777], [5.123, 7.817, 11.718], [9.347, 2.106, 7.627], [7.524, 4.675, 6.379], [1.52, 4.124, 12.803], [7.769, 8.031, 7.708], [3.784, 2.726, 11.21], [6.704, 9.218, 7.738], [0.057, 6.671, 8.943], [5.516, 9.094, 14.669], [3.265, 4.152, 5.504], [8.193, 6.123, 5.994], [9.105, 8.671, 5.468], [2.393, 1.835, 11.292], [2.993, 3.66, 13.486], [9.039, 0.725, 9.794], [6.231, 1.045, 12.293], [9.963, 10.041, 5.78], [0.976, 9.902, 5.261], [5.645, 8.907, 6.553], [2.952, 1.328, 8.453], [5.226, 0.195, 11.311], [2.436, 0.666, 12.387], [5.721, 5.532, 13.861], [3.733, 7.818, 10.949], [8.714, 1.903, 10.918], [4.354, 3.231, 12.641], [6.328, 4.728, 15.118], [2.338, 2.895, 6.031], [7.123, 1.952, 11.326], [3.615, 6.559, 9.972], [7.082, 5.538, 10.341], [3.351, 7.867, 7.627], [0.69, 3.065, 5.899], [9.98, 10.101, 7.403], [4.397, 5.188, 6.142], [4.839, 10.134, 9.83], [5.965, 9.184, 9.184], [5.33, 4.481, 12.644], [5.934, 4.643, 5.939], [2.359, 10.478, 5.876], [3.961, 5.355, 7.71], [3.424, 9.337, 5.454], [2.252, 0.192, 7.508], [2.692, 1.472, 5.281], [4.458, 0.77, 8.716], [8.807, 7.499, 6.601], [10.143, 7.243, 7.464], [4.354, 6.725, 5.527], [0.37, 7.461, 10.381], [9.486, 5.563, 9.284], [8.793, 3.364, 10.218], [9.003, 0.622, 8.184], [7.481, 0.161, 7.754], [2.479, 7.859, 12.023], [3.936, 5.088, 23.31], [5.086, 3.337, 23.735], [7.779, 8.495, 19.667], [5.797, 0.217, 18.349], [0.168, 7.861, 15.103], [8.243, 1.806, 16.702], [10.336, 3.347, 23.739], [0.767, 8.236, 17.074], [4.296, 5.414, 19.315], [1.537, 3.235, 20.103], [2.644, 3.344, 23.686], [3.607, 3.061, 18.43], [5.406, 5.088, 21.921], [2.124, 0.707, 17.751], [9.196, 7.094, 19.827], [5.405, 8.59, 21.919], [10.332, 10.346, 23.734], [5.149, 6.88, 18.161], [7.891, 10.344, 23.684], [7.933, 8.594, 21.727], [5.407, 1.591, 21.916], [7.196, 10.497, 20.042], [2.641, 10.341, 23.682], [0.952, 0.25, 20.11], [1.656, 6.052, 15.123], [2.685, 1.596, 21.727], [6.116, 8.719, 18.501], [2.683, 8.595, 21.722], [4.412, 10.466, 16.863], [5.083, 10.34, 23.731], [5.081, 6.838, 23.734], [9.206, 1.852, 18.389], [7.704, 5.415, 16.461], [1.271, 10.346, 22.209], [2.635, 9.324, 17.146], [7.934, 5.092, 21.729], [10.332, 6.843, 23.735], [3.911, 6.14, 16.691], [7.889, 6.847, 23.685], [6.605, 6.727, 20.011], [6.525, 3.34, 22.209], [9.396, 0.709, 19.906], [1.275, 3.347, 22.211], [7.302, 10.468, 16.696], [8.923, 3.708, 16.095], [7.936, 1.596, 21.728], [3.544, 8.174, 18.332], [7.893, 3.344, 23.686], [2.412, 4.938, 19.449], [3.934, 8.589, 23.307], [9.184, 8.593, 23.312], [0.373, 4.465, 15.933], [6.521, 6.84, 22.21], [9.187, 5.093, 23.313], [2.64, 6.845, 23.678], [3.939, 1.59, 23.31], [1.331, 6.57, 19.9], [2.542, 1.461, 19.594], [6.522, 10.342, 22.209], [0.156, 8.595, 21.922], [4.33, 0.645, 19.576], [6.68, 3.606, 20.057], [0.484, 9.696, 14.121], [6.832, 7.262, 16.578], [9.188, 1.596, 23.314], [10.464, 6.712, 18.393], [0.157, 1.599, 21.923], [2.685, 5.09, 21.724], [1.27, 6.844, 22.206], [2.826, 8.239, 15.298], [9.509, 1.196, 15.304], [0.155, 5.094, 21.92], [9.689, 6.286, 16.1], [0.659, 1.314, 14.091], [6.292, 5.055, 17.828], [8.938, 9.435, 12.723], [8.035, 8.285, 11.38], [6.873, 6.474, 13.273], [1.127, 5.069, 17.782], [7.091, 8.895, 15.706], [5.433, 3.647, 18.689], [6.799, 6.926, 11.5], [1.491, 5.482, 11.949], [7.113, 0.082, 13.192], [0.049, 7.414, 13.034], [2.732, 0.523, 15.004], [3.913, 9.618, 13.678], [7.722, 5.201, 19.773], [6.194, 2.179, 17.574], [8.83, 5.255, 18.294], [9.316, 9.547, 18.95], [3.48, 1.98, 16.38], [1.585, 2.832, 15.968], [4.27, 6.298, 14.149]]}, "structure_after_r2SCAN": {"cell_angstrom": [10.5, 10.5, 29.0], "elements": "O O O O O Si Si Si Si O Si Si O O O O O O O O Si Si O O Si Si O O O O Si O O Si Si O O Si O O Si Si Si Si O Si O O O O O O Si Si O O O Si O O O O O Si O O O O O Si O O Hf O Hf Hf Hf Hf O O O O O O O O O O O Hf O O O O O O O O O O O O O O Hf Hf Hf O O O O O Hf Hf Hf O O O O O Hf Hf Hf Hf Hf Hf O Hf O Hf Hf O O O O O Hf Hf O O Hf O O O O Ce O Ce O O O Ga Ga Ga O O O O Ce Ga O O O Ce O O", "tags": "0110100111100100111001010110001111000011111110111000011100000000001110012211112111212112212221211212122112122121212112121221222211221111212221121111111111111111111111", "positions_angstrom": [[1.5, 6.109, 8.596], [9.407, 1.417, 12.184], [5.032, 2.037, 13.161], [9.453, 1.032, 5.269], [8.498, 8.752, 14.704], [4.208, 8.184, 6.274], [9.647, 2.476, 6.064], [2.965, 6.77, 15.221], [0.928, 7.158, 11.772], [3.485, 9.229, 10.097], [8.107, 4.746, 9.476], [3.072, 6.487, 8.463], [7.533, 4.379, 7.965], [0.188, 4.089, 13.792], [8.498, 3.562, 5.65], [2.8, 2.696, 7.588], [2.006, 1.387, 9.743], [1.089, 3.012, 11.632], [5.045, 7.86, 11.699], [9.347, 2.106, 7.627], [7.524, 4.675, 6.379], [1.348, 4.226, 12.696], [7.769, 8.031, 7.708], [3.648, 2.832, 11.119], [6.704, 9.218, 7.738], [0.052, 6.676, 8.926], [5.245, 9.357, 14.512], [3.265, 4.152, 5.504], [8.193, 6.123, 5.994], [9.105, 8.671, 5.468], [2.254, 1.955, 11.208], [2.812, 3.73, 13.393], [9.009, 0.753, 9.799], [6.106, 1.123, 12.255], [9.963, 10.041, 5.78], [0.976, 9.902, 5.261], [5.645, 8.907, 6.553], [2.952, 1.328, 8.453], [5.105, 0.206, 11.329], [2.284, 0.817, 12.339], [5.481, 5.655, 13.806], [3.662, 7.844, 10.936], [8.602, 1.954, 10.876], [4.197, 3.342, 12.554], [5.991, 4.838, 15.091], [2.338, 2.895, 6.031], [6.992, 1.945, 11.204], [3.578, 6.567, 9.984], [7.047, 5.597, 10.33], [3.351, 7.867, 7.627], [0.69, 3.065, 5.899], [9.98, 10.101, 7.403], [4.397, 5.188, 6.142], [4.805, 10.125, 9.827], [5.949, 9.194, 9.184], [5.133, 4.619, 12.559], [5.934, 4.643, 5.939], [2.359, 10.478, 5.876], [3.961, 5.355, 7.71], [3.424, 9.337, 5.454], [2.252, 0.192, 7.508], [2.692, 1.472, 5.281], [4.458, 0.77, 8.716], [8.807, 7.499, 6.601], [10.143, 7.243, 7.464], [4.354, 6.725, 5.527], [0.32, 7.559, 10.304], [9.479, 5.578, 9.297], [8.718, 3.413, 10.219], [9.003, 0.622, 8.184], [7.481, 0.161, 7.754], [2.378, 7.951, 11.986], [3.608, 5.412, 23.165], [4.758, 3.661, 23.589], [7.491, 8.812, 19.528], [5.522, 0.511, 18.236], [-0.067, 8.037, 15.0], [7.939, 2.081, 16.558], [10.008, 3.671, 23.593], [0.502, 8.492, 16.926], [4.006, 5.717, 19.177], [1.23, 3.549, 19.953], [2.316, 3.669, 23.54], [3.3, 3.372, 18.285], [5.078, 5.413, 21.776], [1.856, 0.992, 17.604], [8.887, 7.407, 19.63], [5.077, 8.914, 21.773], [10.004, 10.67, 23.588], [4.884, 7.177, 18.031], [7.562, 10.668, 23.539], [7.604, 8.918, 21.582], [5.079, 1.916, 21.77], [6.862, 10.819, 19.898], [2.313, 10.666, 23.536], [0.627, 0.594, 19.958], [1.424, 6.215, 15.003], [2.357, 1.921, 21.581], [5.852, 9.018, 18.324], [2.355, 8.92, 21.576], [4.15, 10.752, 16.715], [4.755, 10.665, 23.586], [4.752, 7.163, 23.588], [8.836, 2.184, 18.271], [7.432, 5.658, 16.326], [0.943, 10.671, 22.063], [2.348, 9.61, 16.953], [7.606, 5.417, 21.584], [10.004, 7.167, 23.589], [3.664, 6.358, 16.574], [7.561, 7.171, 23.539], [6.3, 7.042, 19.855], [6.196, 3.665, 22.064], [9.05, 1.06, 19.799], [0.946, 3.671, 22.065], [7.016, 10.746, 16.511], [8.653, 3.951, 15.924], [7.608, 1.92, 21.582], [3.272, 8.467, 18.118], [7.565, 3.668, 23.54], [2.12, 5.248, 19.326], [3.605, 8.914, 23.162], [8.856, 8.918, 23.167], [0.124, 4.675, 15.82], [6.192, 7.164, 22.064], [8.859, 5.417, 23.168], [2.311, 7.17, 23.532], [3.611, 1.914, 23.164], [1.018, 6.87, 19.733], [2.215, 1.77, 19.47], [6.194, 10.666, 22.063], [-0.173, 8.92, 21.777], [4.018, 0.96, 19.394], [6.356, 3.905, 19.921], [0.229, 9.867, 13.999], [6.571, 7.514, 16.402], [8.859, 1.92, 23.168], [10.168, 6.968, 18.237], [-0.171, 1.923, 21.777], [2.356, 5.415, 21.579], [0.941, 7.169, 22.06], [2.571, 8.41, 15.146], [9.317, 1.4, 15.295], [-0.173, 5.419, 21.775], [9.439, 6.494, 15.968], [0.434, 1.517, 14.074], [6.031, 5.349, 17.721], [8.799, 9.563, 12.612], [7.903, 8.352, 11.314], [6.719, 6.535, 13.286], [0.842, 5.311, 17.645], [6.844, 9.155, 15.547], [5.124, 3.951, 18.548], [6.712, 6.968, 11.499], [1.366, 5.598, 11.875], [7.023, 0.236, 13.192], [-0.099, 7.556, 12.932], [2.425, 0.627, 14.95], [3.587, 9.801, 13.563], [7.398, 5.498, 19.618], [5.871, 2.461, 17.423], [8.542, 5.503, 18.156], [8.994, 9.914, 18.821], [3.255, 2.221, 16.312], [1.332, 3.041, 15.854], [4.03, 6.443, 14.026]]}, "run_times": ["melt and quench of 2 cells with the learned potential PET-MAD, 64 runs (166 atoms): 2,570 to 5,156 s each on 4 vCPUs (AMD EPYC, Intel Xeon).", "r²SCAN relaxation, 128 runs (166 atoms): 388 to 4,850 s each on 16 vCPUs (AMD EPYC, Intel Xeon).", "HSE06 single point, 4 runs (166 atoms): 879 to 1,239 s each on 16 vCPUs (AMD EPYC, Intel Xeon)."]}